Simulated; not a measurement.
{"formula": "HfZrO4", "space_group": "I4_1md", "property": "Bader charges", "method": {"name": "r²SCAN, with Bader's analysis of the density", "program": "our DFT code", "known_error": "In our tests on over 100 crystals, our DFT code's and VASP's mean charges of an element differed by 0.01 e in the median, and by about 0.3 e at most, in perchlorates, where our DFT code's match a calculation with all the electrons."}, "notes": ["A Bader charge is not an oxidation state: in a salt it's usually smaller, and in an alloy it also counts how the atoms share the space.", "Our own script averages the atoms' charges, and gives any maximum of the density on a bond between two like atoms of a non-metal or metalloid to those atoms.", "The values leave out spin–orbit coupling.", "The remaining notes are on the crystal's structure and ground state.", "The gap in r²SCAN is typically 20 to 30% too narrow, by our tests."], "values": {"mean_charges_e": {"Hf": 2.75, "Zr": 2.72, "O": -1.37}, "mean_basin_volumes_Å3": {"Hf": 10.0, "Zr": 10.1, "O": 14.0}}, "structure": {"cell": {"a": 6.863, "c": 6.478}, "sites": [["Hf", "4a", 0, 0, 0], ["Zr", "4a", 0, 0, 0.5], ["O", "8b", 0, 0.1942, 0.7518], ["O", "8b", 0, 0.195, 0.2479]], "relaxed_in": "r²SCAN", "starting_structure": "a calculated one from the Alexandria database"}, "ground_state": {"method": "r²SCAN", "program": "our DFT code", "energy_above_hull_meV_per_atom": 52, "magnetic_order": "none"}, "notes_on_the_results": {"notes": ["The remaining notes are on the crystal's structure and ground state.", "Another structure of this formula, one from the Materials Project in space group I4_1md too but with its atoms arranged differently, lies 14 meV per atom below the crystal."]}, "run_times": {"this_property": ["Our DFT code, r²SCAN single point with Bader charges (12 atoms, 256 k-points): 19 s on 4 vCPUs (AMD EPYC)."]}}